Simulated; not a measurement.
{"formula": "TlIO3", "space_group": "R3m", "property": "relaxed structure and formation energy", "method": {"name": "r²SCAN", "program": "our DFT code", "known_error": "On oxides and halides in our tests, it missed measured formation enthalpies by 0.07 eV per atom and volumes by 1% on average. Its competing phases and elements may have used any of our builds. Put on one zero, their energies agreed within 0.13 meV per atom in nine of ten, but about one magnetic run in fifty ended in another state."}, "notes": ["A learned potential took the relaxation's first steps, and DFT finished it. No distortion of lower symmetry was looked for, except any that an order of spins or orbitals brings, so the crystal may be unstable against one.", "The values with spin–orbit coupling rest on a further run, with no atom moved. All the others leave it out. In our tests on six compounds, our DFT code and VASP differed by 0.01 eV per atom on average in the coupling's effect on the formation energy.", "The hull is built from a list of measured and predicted phases of these elements, in the same method. Most of those were relaxed by a learned potential and then loosely by DFT, which in a few left the potential's cell as it was.", "Without spin–orbit coupling, which lowers free atoms of Tl, Pb, Bi and Po, the cohesive energy is too high.", "The formation energy is relative to hcp Tl, solid I₂ and O₂ molecules.", "The gap in r²SCAN is typically 20 to 30% too narrow, by our tests.", "With spin–orbit coupling a gap in r²SCAN is usually too narrow, so it needn't be nearer the real one than the gap without."], "values": {"formation_energy_eV_per_atom": -0.559, "energy_above_hull_meV_per_atom": 0, "cohesive_energy_eV_per_atom": 2.93, "band_gap_eV": 3.09, "gap_is_direct": true, "least_direct_gap_eV": 3.09, "density_g_per_cm3": 6.79, "volume_Å3_per_atom": 18.56, "magnetic_order": "none", "formation_energy_with_spin_orbit_eV_per_atom": -0.508, "band_gap_with_spin_orbit_eV": 2.84, "least_direct_gap_with_spin_orbit_eV": 2.86, "dimensions_of_bonding": 3, "is_polar": true, "nearest_neighbours_Å": {"I–O": 1.82, "Tl–O": 2.93}, "neighbours": {"Tl": "9 O (3 at 2.93 and 6 at 3.22 Å) [3 more O at 3.65 Å]", "I": "3 O at 1.82 Å [IO₃ trigonal pyramid]", "O": "1 I at 1.82 Å and 3 Tl (1 at 2.93 and 2 at 3.22 Å)"}, "lowest_mixture_of_other_formulas": [{"formula": "Tl2(IO3)3", "space_group": "P-1", "share_of_atoms": 0.737, "formation_energy_eV_per_atom": -0.489, "structure_is_from": "the Materials Project"}, {"formula": "Tl6IO12", "space_group": "R-3", "share_of_atoms": 0.2, "formation_energy_eV_per_atom": -0.712, "structure_is_from": "Alexandria"}, {"formula": "TlI", "space_group": "Cmcm", "share_of_atoms": 0.063, "formation_energy_eV_per_atom": -0.754, "structure_is_from": "the Materials Project"}], "energy_above_that_mixture_meV_per_atom": -8}, "measured": ["Measured: density 6.8 g/cm³ (trigonal).", "Measured: formation enthalpy -267.4 kJ/mol, or -0.5542 eV/atom (298.15 K, evaluated thermochemical data).", "Measured: formation enthalpy -267.4 kJ/mol (298.15 K, evaluated thermochemical data)."], "structure": {"cell": {"a": 6.311, "c": 8.069}, "sites": [["Tl", "3a", 0, 0, 0], ["I", "3a", 0, 0, 0.4894], ["O", "9b", 0.186, 0.814, 0.2609]], "relaxed_in": "r²SCAN", "before_relaxation": {"source": "a calculated one from the Materials Project", "space_group": "R3m", "cell": {"a": 6.302, "c": 7.966}, "sites": [["Tl", "3a", 0, 0, 0], ["I", "3a", 0, 0, 0.4931], ["O", "9b", 0.1862, 0.8138, 0.2669]]}}, "notes_on_the_results": {"notes": ["Through its 9 O, Tl shares edges with 6 Tl and 3 I, and corners with 6 Tl and 3 I. Through its 3 O, I shares edges with 3 Tl, and corners with 3 Tl.", "Learned potentials relaxed some other structures of this formula and put them higher, and DFT didn't calculate them. The nearest is in space group Pm-3m, and is estimated to lie about 265 meV per atom higher.", "The relaxed crystal is itself among the listed phases, one from the Materials Project, and the Materials Project or the COD lists a sample in its space group.", "No moments survive from a start with parallel spins.", "The band gap is direct, at the zone-boundary point k = (0, 0, 1.5). Here k is in the reciprocal axes of the conventional cell."]}, "run_times": {"relaxation_and_ground_state": ["Our DFT code, r²SCAN single point, 2 runs (5 atoms): 4 s (80 k-points) and 7 s (108 k-points, spin-polarised) on 4 vCPUs (AMD EPYC).", "Our DFT code, r²SCAN relaxation, 2 runs (5 atoms): 10 s (108 k-points, 7 steps) and 11 s (500 k-points, 2 steps) on 4 vCPUs (AMD EPYC).", "Our DFT code, r²SCAN single point with band energies, 2 runs (5 atoms, 108 k-points): 6 s (bands at 102 k-points) and 6 s (bands at 22 k-points) on 4 vCPUs (AMD EPYC).", "Our DFT code, r²SCAN+SOC single point with band energies (5 atoms, 80 k-points, bands at 7 k-points): 7 s on 4 vCPUs (AMD EPYC).", "Our DFT code, r²SCAN+SOC single point with band energies (5 atoms, 80 k-points, with a search for the band edges over many further k-points): 7 s on 16 vCPUs (AMD EPYC).", "Together these used 5.3 vCPU-minutes."]}}